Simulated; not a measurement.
{"formula": "NiCu3", "space_group": "P-6m2", "property": "magnetocrystalline anisotropy and orbital moments", "method": {"name": "r²SCAN with spin–orbit coupling, in the projected form, by second variation, summed by tetrahedra", "program": "dft", "known_error": "On 20 ferromagnetic metals in our tests, given their measured structures and orders, it had the measured easy direction for 16 and the anisotropy constant within a factor of two for 10, but another order can reverse its sign. r²SCAN has no unique form for spins that can tilt. On 60 random magnets with small cells, in the DFT code but with smearing, older PAW data and coarser k-meshes, the spin–orbit part in its multicollinear form, which we trust less, differed from the projected form's by a median of 21%, and had the other sign for 6. In the projected form, second variation came within 10% of self-consistent runs for 56 of the 58 of those that had both."}, "notes": ["The anisotropy is for 0 K, and includes the dipolar energy. We haven't tested the orbital moments against measurements."], "caution": "The crystal's structure or ground state is in some doubt; see the notes after the results.", "values": {"anisotropy_constant_MJ_per_m3": -0.008, "anisotropy_energy_meV_per_magnetic_atom": -0.0022, "easy_plane_at_right_angles_to": "c", "direction_is_clear_of_the_k_point_error": false, "orbital_moments_μB": {"spins along c": {"Ni": 0.042}, "spins along a": {"Ni": 0.032}}}, "structure": {"cell": {"a": 2.497, "c": 8.264}, "sites": [["Ni", "1a", 0, 0, 0], ["Cu", "1b", 0, 0, 0.5], ["Cu", "2h", "1/3", "2/3", 0.247]], "relaxed_in": "r²SCAN", "starting_structure": "a calculated one from the Alexandria database"}, "ground_state": {"method": "r²SCAN", "program": "dft", "energy_above_hull_meV_per_atom": 29, "magnetic_order": "antiferromagnetic", "kind_of_order_is_decided_in_this_method": false}, "notes_on_the_results": {"notes": ["In the calculated order, spins are parallel out to 7.49 Å, and opposed in all of the Ni–Ni pairs at 8.26 Å and in all at 8.63 Å. The real crystal's pattern can be another.", "Spin–orbit coupling is added to the collinear state by second variation. In r²SCAN the spin moments within atomic spheres are Ni ±0.40 μB.", "The spins come out lying in the plane at right angles to c. Along c they cost 0.0022 meV per magnetic atom more, so K = −0.0080 MJ/m³, to within about 0.0285 from the k-points and how they are summed. K is too near its error, so which direction is easier isn't settled.", "In meV per magnetic atom, the energy along a less that along c is made of +0.0070 from spin–orbit coupling in second variation with smearing, −0.0053 from removing the smearing and −0.0039 from the dipolar fields between the atoms (without a sample's shape). Half the change in each element's spin–orbit energy is Ni +0.0086, Cu −0.0030. That splits what two elements cause together equally between them, and would add up to the first part if second order were exact. The shares leave out what removing the smearing adds, so they are at best a rough guide to which element causes the anisotropy.", "Orbital moments are means over a site's atoms, projected on orthogonalised (Löwdin) atomic orbitals, in second variation, and positive where parallel to the atom's spin.", "The dipolar part is summed over the spin density of the run without spin–orbit coupling. It leaves out each atom's field on itself, taking an atom to be all the points that lie nearest to it.", "In its projected form, r²SCAN sees the spin density only along the direction that is being tested, so a tilt of the spins away from that direction has no exchange field.", "The finest k-mesh has 5,400 points. The directions' energies are summed on it by tetrahedra, which have no smearing but converge more slowly with the k-mesh. The density, the spin and orbital moments and the elements' shares have a Gaussian smearing of 0.1 eV. The PAW data and the cutoff, of 528 eV, are the defaults of the DFT code.", "The remaining notes are on the crystal's structure and ground state.", "The magnetic order is undecided, since the lowest states are too close to rank with confidence. DFT often gives a metal weak moments that the real one lacks, so this one's may not be real."]}, "run_times": {"this_property": ["r²SCAN single point (8 atoms, 675 k-points, spin-polarised): 46 s on 4 vCPUs (Intel Xeon).", "NumPy and SciPy, dipolar sum over the spin density: 4 s on 4 vCPUs (Intel Xeon).", "r²SCAN single point with force-theorem magnetic anisotropy, continued from the converged state (8 atoms, 675 k-points, 5,400-point k-mesh for the non-self-consistent bands, spin-polarised): 5.9 min on 4 vCPUs (Intel Xeon).", "Together these used 27 vCPU-minutes."]}}